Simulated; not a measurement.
{"formula": "Cu2AuZn3", "space_group": "Cmmm", "property": "Mössbauer parameters", "of": {"nucleus": "197Au"}, "method": {"name": "r²SCAN", "program": "dft", "known_error": "Those of linear gold(I) were 11 to 38% too small, and those of square-planar gold(III) up to 1.9 mm/s off, most of all where the measured one is near zero."}, "notes": ["Spin–orbit coupling is left out, which can move the gradients at and beside Au. In our tests it moved some heavy elements' by next to nothing, and Bi's in Bi₂Se₃ by over half.", "The line was fitted to shifts from −1.47 to +2.45 mm/s, so one outside that range may be further off."], "structure": {"cell": {"a": 3.918, "b": 11.731, "c": 3.545}, "sites": [["Cu", "4i", 0, 0.3294, 0], ["Au", "2a", 0, 0, 0], ["Zn", "2c", 0.5, 0, 0.5], ["Zn", "4j", 0, 0.1739, 0.5]], "relaxed_in": "r²SCAN", "starting_structure": "a calculated one from the Alexandria database"}, "values": {"sites": {"Au": {"isomer_shift_mm_per_s": null, "quadrupole_splitting_mm_per_s": 0.97, "Vzz_1e21_V_per_m2": 9.13, "asymmetry": 0.1, "Vzz_axis": "along c"}}}, "ground_state": {"method": "r²SCAN", "program": "dft", "energy_above_hull_meV_per_atom": 12, "magnetic_order": "none"}, "notes_on_the_results": {"notes": ["The parameters are for atoms at rest. Velocities are for the γ ray of 77.3 keV. The splitting has the sign of eQVzz, for the ground level's tabulated quadrupole moment Q of +547 mb (Stone, IAEA, INDC(NDS)-0833, 2021).", "At Au the isomer shift comes out as +2.79 mm/s.", "By Löwdin's projections in the DFT code, Au's d orbitals hold 9.76 electrons, and dxy + dx²−y² − (dxz + dyz)/2 − dz² is 0.00, with z along the axis of Vzz. These counts move charge from anions to cations, so they compare only between sites with like neighbours, and to about 0.03 electron. A positive imbalance makes Vzz more positive, but uneven p orbitals, which aren't counted, often outweigh it.", "The isomer shift is against a source in Pt, from the density at the nucleus by a straight line that is fitted to the measured shifts of 12 sites. It misses those by nearly a fifth of their range, so the shift isn't given as a value."]}, "run_times": {"this_property": ["r²SCAN single point with electric field gradients (6 atoms, 4,800 k-points): 66 s on 4 vCPUs (Intel Xeon).", "r²SCAN single point with electric field gradients on a coarser k-mesh as a check (6 atoms, 2,304 k-points): 42 s on 4 vCPUs (Intel Xeon).", "r²SCAN single point (6 atoms, 1,080 k-points): 24 s on 4 vCPUs (AMD EPYC).", "Together these used 8.8 vCPU-minutes."]}}